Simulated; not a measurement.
{"formula": "BaPt4As6", "space_group": "C2/c", "property": "lattice thermal conductivity", "of": {"temperature_K": 600}, "method": {"name": "the phonons' Boltzmann equation with three-phonon, four-phonon and isotope scattering, and wave-like tunnelling between branches, on forces from r²SCAN", "program": "The DFT code, phono3py 4.13 and FourPhonon 1.3, with our own scripts for the force constants", "known_error": "In our test of r²SCAN near 300 K on 44 crystals that are bonded in three dimensions, it lay typically 13% above single crystals' measured values and 50% above polycrystals', and one in ten was off by a factor of 2."}, "notes": ["The crystal is taken as perfectly ordered, and any mixing of its elements on one kind of site, as in a solid solution, would usually lower the conductivity, and greatly if their masses differ widely.", "The conductivity is a mean over directions, for the perfect lattice as it is at 0 K, whether or not that survives to this temperature.", "The force constants were fitted to the forces in 70 randomly displaced supercells, with Born charges found by perturbation theory with r²SCAN.", "The strongest bonds set the cubic forces' share, which says little of a loosely held atom.", "The carriers' medians are weighted by the heat that each mode carries, and that of the free path needn't be the product of the other two. These medians follow whichever modes still carry the heat, so more scattering can raise them.", "Branches are counted from the lowest at each wavevector.", "The phonons' mesh has 250 wavevectors, and a listed mode's share of the heat is that of all its equivalent wavevectors together. The modes nearest Γ also stand for the longer waves that the mesh misses, so their shares, and those of the lowest frequencies, depend on the mesh.", "Tunnelling between branches is in the conductivity, and is left out of the shares of the heat and of the medians.", "An element's sites are numbered in the order in which the structure lists them.", "Wavevectors q are in the reciprocal axes of the conventional cell.", "The values leave out spin–orbit coupling."], "caution": "The crystal's structure or ground state is in some doubt; see the notes after the results.", "values": {"conductivity_W_per_m_K": 4.4, "conductivity_by_axis_W_per_m_K": {"a": 4.4, "b": 4.7, "c": 4.0}, "isotopically_pure_conductivity_W_per_m_K": 4.4, "conductivity_in_100_nm_grains_W_per_m_K": 2.8, "conductivity_by_axis_within_one_100_nm_grain_W_per_m_K": {"a": 2.9, "b": 3.0, "c": 2.4}, "frequency_below_which_heat_is_carried_in_100_nm_grains_cm-1": {"50%": 55, "90%": 118}, "percent_of_heat_by_the_lowest_three_branches_in_100_nm_grains": 50, "lattice_thermal_diffusivity_mm2_per_s": 2.2, "isochoric_heat_capacity_MJ_per_m3_K": 2.03, "heat_carriers": {"median_free_path_nm": 47, "median_speed_km_per_s": 2.1, "median_lifetime_ps": 19, "percent_of_heat_capacity_that_carries_half_the_heat": 0.86}, "frequency_below_which_heat_is_carried_cm-1": {"50%": 43, "90%": 94}, "percent_of_heat_by_frequency_cm-1": {"0 to 20": 8, "20 to 40": 35, "40 to 60": 26, "60 to 80": 14, "80 to 100": 9, "100 to 120": 2, "120 to 140": 2, "over 140": 5}, "percent_of_heat_by_branch": {"1": 23, "2": 21, "3": 20, "4": 6, "5": 5, "6": 3, "7 to 66": 22}, "modes_that_carry_the_most_heat": [{"branch": 3, "at": "q = (0, 1/5, 1/5)", "equivalent_wavevectors": 4, "frequency_cm-1": 40, "speed_km_per_s": 3.9, "lifetime_ps": 34, "percent_of_heat": 3.0}, {"branch": 3, "at": "q = (0, 1/5, 0)", "equivalent_wavevectors": 2, "frequency_cm-1": 36, "speed_km_per_s": 4.3, "lifetime_ps": 40, "percent_of_heat": 2.9}, {"branch": 3, "at": "q = (0, 0, 1/5)", "equivalent_wavevectors": 2, "frequency_cm-1": 26, "speed_km_per_s": 4.5, "lifetime_ps": 59, "percent_of_heat": 2.7}, {"branch": 1, "at": "q = (0, 0, 1/5)", "equivalent_wavevectors": 2, "frequency_cm-1": 11, "speed_km_per_s": 2.0, "lifetime_ps": 280, "percent_of_heat": 2.5}, {"branch": 3, "at": "q = (1/5, 0, 0)", "equivalent_wavevectors": 2, "frequency_cm-1": 33, "speed_km_per_s": 4.2, "lifetime_ps": 35, "percent_of_heat": 2.2}, {"branch": 1, "at": "q = (0, 1/5, 0)", "equivalent_wavevectors": 2, "frequency_cm-1": 16, "speed_km_per_s": 2.0, "lifetime_ps": 130, "percent_of_heat": 1.9}, {"branch": 1, "at": "q = (0, 1/5, 1/5)", "equivalent_wavevectors": 4, "frequency_cm-1": 26, "speed_km_per_s": 2.6, "lifetime_ps": 43, "percent_of_heat": 1.7}, {"branch": 2, "at": "q = (0, 0, 1/5)", "equivalent_wavevectors": 2, "frequency_cm-1": 12, "speed_km_per_s": 2.1, "lifetime_ps": 160, "percent_of_heat": 1.6}], "heat_capacity_weighted_anharmonic_linewidth_percent_of_frequency": 1.0, "cubic_forces_at_classical_thermal_displacements_percent_of_harmonic": 19, "four_phonon_percent_of_heat_carrying_phonons_scattering": 7, "tunnelling_percent_of_conductivity": 4}, "structure": {"cell": {"a": 8.756, "b": 8.383, "c": 12.067, "beta": 90.7}, "sites": [["Ba", "4e", 0, 0.1029, 0.25], ["Pt", "4a", 0, 0, 0], ["Pt", "4b", 0, 0.5, 0], ["Pt", "8f", 0.2144, 0.2071, 0.7503], ["As", "8f", 0.1143, 0.4787, 0.6916], ["As", "8f", 0.1319, 0.2461, 0.9458], ["As", "8f", 0.2496, 0.3722, 0.4447]], "relaxed_in": "r²SCAN", "starting_structure": "a calculated one from the Materials Project"}, "ground_state": {"method": "r²SCAN", "program": "dft", "energy_above_hull_meV_per_atom": 0, "magnetic_order": "none"}, "notes_on_the_results": {"notes": ["The conductivity would be 7% higher without four-phonon scattering, and unchanged in the relaxation-time approximation.", "Our own correction for the longest sound waves, which phono3py's mesh samples poorly, gives 14% of the conductivity.", "The grains' walls are taken to scatter every phonon. The conductivity in grains includes 0.17 W/(m K) of tunnelling, which was calculated again with the walls' scattering added to the modes' widths. The values by axis within one grain include tunnelling.", "Tunnelling isn't calculated again for the mean values without four-phonon scattering and with one isotope of each element, but is held at 0.17 W/(m K).", "By the fitted force constants, the lowest optical mode at Γ is 46 cm⁻¹, with 51% of its kinetic energy on Pt (32% on Pt1 and 16% on Pt2), 27% on As (14% on As3 and 12% on As2) and 22% on Ba; and the lowest mode of the waves that double the cell, at q = (0, 0, 1/2), is 27 cm⁻¹, moving the atoms mostly along b, with 55% of its kinetic energy on Pt (26% on Pt3 and 17% on Pt1), 30% on As (11% on As3 and 11% on As2) and 15% on Ba. Under 40 cm⁻¹ the fit can be off by tens of cm⁻¹, and can hide a weak instability. A mode can be low because its atoms are heavy, so these shares needn't show which atom is held most loosely.", "A separate calculation of its harmonic spectrum, by frozen waves, found no imaginary mode at its own wavevectors.", "The remaining notes are on the crystal's structure and ground state.", "In r²SCAN, a gap as narrow as this crystal's is often half the real one, or less."]}, "run_times": {"this_property": ["Drawing of randomly displaced supercells: 2 s on 4 vCPUs (AMD EPYC).", "r²SCAN single point, 74 runs: from 15 s (66 atoms, 6 k-points) to 2.5 min (110 atoms, 2×2×2 k-mesh) on 16 vCPUs, summing to 52 min.", "r²SCAN DFPT permittivity and Born charges with their ground state (22 atoms, 96 k-points, further k-points of its own for the field's response): 7.9 min on 16 vCPUs (Intel Xeon).", "phono3py and FourPhonon, phonon Boltzmann transport with three-phonon scattering and randomly sampled four-phonon processes, after a fit of force constants to given forces (22 atoms, 250 three-phonon q-points): 5.2 min on 16 vCPUs (AMD EPYC).", "Together these used 17 vCPU-hours."]}}